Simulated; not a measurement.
{"formula": "LiHC2O2", "space_group": "P-1", "property": "large polarons", "method": {"name": "r²SCAN, by Fröhlich's model and Feynman's solution of it, from the band masses, the Born charges and the vibrations at Γ", "program": "dft", "known_error": "In our tests on six simple semiconductors and halides, the electrons' coupling lay within 20% of the value that follows from measurements in five (listed by Devreese, arXiv:cond-mat/0004497) and was half of it in CuCl (whose measured phonon we took from memory), and holes, edges of d or f bands and compounds of Pb, Bi or Po weren't tested."}, "notes": ["Masses are in electron masses, at the polar phonons' energy from each band edge, and α is the Fröhlich coupling. The model leaves out short-range forces, which can trap a carrier whatever its α.", "Here k is in the reciprocal vectors of the cell that is given.", "The remaining notes are on the crystal's structure and ground state.", "The gap in r²SCAN is typically 20 to 30% too narrow, by our tests."], "structure": {"cell": {"a": 3.329, "b": 4.932, "c": 7.445, "alpha": 77.04, "beta": 86.69, "gamma": 78.76}, "sites": [["Li", "2i", 0.0504, 0.3222, 0.3779], ["H", "2i", 0.3568, 0.3225, 0.9499], ["C", "2i", 0.3, 0.0619, 0.7527], ["C", "2i", 0.4175, 0.1058, 0.9323], ["O", "2i", 0.0968, 0.2726, 0.6457], ["O", "2i", 0.3971, 0.8182, 0.7165]], "relaxed_in": "r²SCAN", "starting_structure": "a measured one from the Crystallography Open Database"}, "values": {"electron_frohlich_coupling": 4.15, "electron_polaron_binding_meV": 327, "electron_polaron_mass_m_e": null, "hole_frohlich_coupling": 5.23, "hole_polaron_binding_meV": 401, "hole_polaron_mass_m_e": null, "mean_longitudinal_polar_phonon_meV": 73}, "ground_state": {"method": "r²SCAN", "program": "dft", "energy_above_hull_meV_per_atom": 159, "magnetic_order": "none"}, "notes_on_the_results": {"notes": ["ε∞ is 2.65 and ε₀ is 4.40, and 1/ε∞ − 1/ε₀, as a mean over directions, is 0.151. The longitudinal polar modes that screen most lie between 49 and 198 meV. One mean stands for them only roughly.", "Electrons, at a point near k = (0.52, 0.27, 0.15): the conductivity mass is 4.3, and α uses ⟨√m⟩² = 3.9. Summed over the polar modes, α is 4.15, and with a mean phonon of 74 meV the length √(ħ/2mω) is 3.6 Å. The polaron is bound by 327 meV, and its mass is 14. With the band's anisotropy, the coupling adds to the polaron's mass, to first order, as α = 4.81 would in a round band. By direction and band, the masses run from about 2.2 to 11 or more, so one mass stands for them only roughly. So heavy a carrier, with so short a length, may really be a small polaron, which this model doesn't describe. The band is no ellipsoid, and by a rough estimate its warping could change the polaron's mass by over a fifth. So the polaron's mass counts as no value. Another valley at a point near k = (0, 0.5, 0), 0.09 eV further from the gap, is left out.", "Holes, at a point near k = (0.07, 0.12, 0.29): the conductivity mass is 5.3, and α uses ⟨√m⟩² = 5.6. Summed over the polar modes, α is 5.23, and with a mean phonon of 71 meV the length √(ħ/2mω) is 3.1 Å. The polaron is bound by 401 meV, and its mass is 28. With the band's anisotropy, the coupling adds to the polaron's mass, to first order, as α = 6.14 would in a round band. By direction and band, the masses run from about 2.2 to 20 or more, so one mass stands for them only roughly. The polaron's mass counts as no value, since at so strong a coupling it rises steeply with any error in α, and the carrier may trap itself. Many carriers would lie further from the edge than the band was followed, so the conductivity mass and the polaron's mass are rough.", "Each band within 0.12 eV of an edge is calculated out to 0.4 Å⁻¹ from it, and interpolated smoothly between the calculated directions. The conductivity mass is from the carriers' mean squared speed in those bands, by Boltzmann's weights. Their kT is set to two fifths of the phonons' energy, so that a parabolic band's current would be carried at that energy.", "For the coupling and the range of masses, a band is taken as a parabola in each direction, which understates α and the polaron's mass where it flattens further out. Where it doesn't reach the phonons' energy, the parabola is fitted where it comes nearest to that, and is rough. In the coupling, a split-off band counts by its Boltzmann factor at 300 K, or is left out if it's over 0.04 eV away and flat in some direction. A polaron's mass is the conductivity mass times the factor that Feynman's whole solution gives for the ellipsoid that best fits its band."]}, "run_times": {"this_property": ["r²SCAN DFPT Γ-point phonons, permittivity and Born charges with their ground state (12 atoms, 100 k-points, further k-points of its own for the field's response): 14 s on 16 vCPUs (AMD EPYC).", "r²SCAN single point with band energies, 2 runs (12 atoms, 100 k-points, bands at 393 k-points): 6 to 8 s each on 16 vCPUs (AMD EPYC).", "r²SCAN single point with band energies, 8 runs (12 atoms, 100 k-points): from 7 s (bands at 1 k-point) to 8 s (bands at 15 k-points) on 4 vCPUs (AMD EPYC), summing to 61 s.", "r²SCAN single point with band energies, 8 runs (12 atoms, 100 k-points, bands at 15 k-points): 9 to 17 s each on 4 vCPUs (Intel Xeon), summing to 1.8 min.", "Together these used 19 vCPU-minutes."]}}